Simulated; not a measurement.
{"molecule": "TaF3", "what": "The cross section and rate for the ionisation of tantalum trifluoride by electrons, with its polarisability, in the gas", "formula": "F3Ta", "about": "Each species is calculated as one molecule in vacuum, in its lowest form found. Molecules are chosen to fill series, and some have never been made.", "series": ["The ions of MF3, in the gas", "The ions of TaF2X, in the gas", "The ions of TaX3, in the gas", "The ions of TaHₙF3, in the gas", "The ions of TaH₃₋ₙFₙ, in the gas", "The ions of TaFₙ, in the gas", "The ions of TaF3Clₙ, in the gas", "The ions of TaF₃₋ₙClₙ, in the gas", "The ions of TaF₃₋ₙ(NH2)ₙ, in the gas", "The ions of TaF₃₋ₙ(OH)ₙ, in the gas"], "method": {"structure": "The lowest form found of the neutral, a singlet, from starts that the learned potential OrbMol-v2 proposed. It was relaxed in ωB97X-D3(BJ), in PySCF.", "cross_section": "The binary-encounter-Bethe (BEB) model of Kim and Rudd (Phys. Rev. A 50, 3954), a formula with no fitted constant, on the binding and kinetic energies of Hartree–Fock orbitals from PySCF 2.15.1. Those are in def2-TZVP. The level with the largest share (100%) of the orbital that ωB97X-D3(BJ)'s ion lacks is moved to ωB97M-V's vertical ionisation energy, as is any that lies above that, and the others keep Hartree–Fock's energies, which are often too deep. The rates depend strongly on those levels, so they're rougher than the peak. It's the total over all the ions that a collision gives, but leaves out excitation followed by autoionisation. Orbitals of like energies are listed together. Atoms beyond Ne have that basis uncontracted, and SBKJC core potentials, after Huo and Kim (Chem. Phys. Lett. 319, 576). Ionisation from those cores is left out.", "on_G₀W₀'s_levels": "The same sum, on ωB97X-D3(BJ)'s orbitals in that basis, with their binding energies from PySCF's G₀W₀ (density-fitted, by analytic continuation), and with no level moved. Each estimates a band of the photoelectron spectrum, without spin–orbit coupling, though beyond about 20 eV a real band often breaks up into satellites. Levels that DFT puts deeper than 40 eV only keep DFT's energies, and are marked so. A level's make-up is Löwdin's, in the free atoms' orbitals.", "dipole_and_polarisability": "ωB97M-V without its VV10 term, in PySCF, with all electrons in x2c-TZVPPall and diffuse functions. The polarisability is the electronic part alone, from the dipole in small static fields."}, "checks_against_measurements": ["On 1 measured peak cross section of a transition metal's compound, BEB on Hartree–Fock's levels is off by 0.30 Å² (2.0%), but that is too few to judge. BEB on G₀W₀'s levels is off by 9.7%.", "The rates, and the cross sections away from the peak, aren't checked.", "On 23 measured first photoelectron bands of transition metals' compounds (mostly closed shells), G₀W₀ is off by a mean of 0.25 eV (2.6%) and at most 0.7 eV, which passes the limit of 5% that was set beforehand. Their deeper levels aren't checked.", "On 16 measured polarisabilities (of hydrides, halides, three metallocenes and OsO4), ωB97M-V is off by a mean of 0.31 Å³ (3.6%), which passes the limit of 6% that was set beforehand, as do its trends. It had no case like this one, so this counts as unchecked."], "vertical_ionisation_energy_eV": {"ωB97M-V": 8.4, "PBE0-D3(BJ)": 8.23, "r²SCAN-D4": 8.09, "B2GP-PLYP-D3(BJ)": 8.29, "CCSD(T)": 8.35}, "Hartree–Fock_orbitals_[binding_eV,kinetic_eV,electrons]": [[8.6, 29.6, 2, "moved to the ionisation energy"], [18.1, 83.9, 8], [18.5, 79.1, 4], [19.7, 79.6, 6], [42.3, 105.8, 4], [43.4, 105.3, 2], [51.1, 46.7, 2], [52.7, 48.8, 4], [90.7, 36.0, 2], [716.1, 1013.4, 6]], "BEB_cross_section_Å²": {"10 eV": 0.344, "12 eV": 0.758, "15 eV": 1.26, "20 eV": 2.02, "30 eV": 3.98, "50 eV": 5.85, "70 eV": 6.61, "100 eV": 6.88, "200 eV": 6.12, "500 eV": 3.98, "1000 eV": 2.52}, "its_peak": {"eV": 101, "Å²": 6.88}, "BEB_rate_coefficient_for_Maxwellian_electrons_m³_per_s": {"kT = 2 eV": {"value": 3.6e-16, "with_the_methods'_highest_and_lowest_ionisation_energies": [3.6e-16, 4.4e-16]}, "kT = 3 eV": {"value": 2e-15, "with_the_methods'_highest_and_lowest_ionisation_energies": [2e-15, 2.3e-15]}, "kT = 5 eV": {"value": 9.5e-15, "with_the_methods'_highest_and_lowest_ionisation_energies": [9.5e-15, 1.1e-14]}, "kT = 10 eV": {"value": 4.3e-14, "with_the_methods'_highest_and_lowest_ionisation_energies": [4.3e-14, 4.6e-14]}}, "on_G₀W₀'s_levels": {"G₀W₀_levels_[binding_eV,kinetic_eV,electrons,make-up]": [[7.9, 28.2, 2, "57% Ta 5d, 41% Ta 6s"], [16.0, 85.6, 8, "98% F 2p"], [16.4, 79.0, 4, "88% F 2p"], [17.5, 79.6, 6, "84% F 2p"], [36.5, 108.8, 4, "89% F 2s"], [37.4, 106.3, 2, "87% F 2s"], [46.4, 47.0, 2, "100% Ta 5p", "DFT's"], [47.8, 47.0, 4, "93% Ta 5p", "DFT's"], [81.6, 36.5, 2, "99% Ta 5s", "DFT's"], [674.7, 1012.9, 6, "100% F 1s", "DFT's"]], "BEB_cross_section_Å²": {"8 eV": 0.021, "10 eV": 0.533, "12 eV": 1.0, "15 eV": 1.55, "20 eV": 2.84, "30 eV": 5.12, "50 eV": 7.18, "70 eV": 7.97, "100 eV": 8.18, "200 eV": 7.14, "500 eV": 4.58, "1000 eV": 2.88}, "its_peak": {"eV": 95, "Å²": 8.19}, "BEB_rate_coefficient_for_Maxwellian_electrons_m³_per_s": {"kT = 2 eV": 5.2e-16, "kT = 3 eV": 2.7e-15, "kT = 5 eV": 1.3e-14, "kT = 10 eV": 5.6e-14}, "agreement": "Its first level, at 7.91 eV, is 5% below ωB97M-V's vertical ionisation energy without its spin–orbit shift. Its peak is 19% above that on Hartree–Fock's levels, and its rate at kT = 3 eV is 38% above theirs."}, "in_ωB97M-V": {"dipole_moment_D": 0.0, "mean_polarisability_Å³": 7.23}, "atoms_in_ωB97X-D3(BJ)_Å": "Ta 0.000 0.000 0.000; F 0.415 -1.795 0.108; F -1.668 0.527 -0.586; F 1.253 1.270 0.470", "run_times": ["ωB97X-D3(BJ) relaxations of a neutral species, with its vibrations, and its single points in four functionals and with spin–orbit coupling, and its ions at that structure, its Hartree–Fock orbitals and its dipole in small fields, in PySCF (4 atoms): 429 s on 4 vCPUs (AMD EPYC).", "ωB97X-D3(BJ) single points of a neutral and its cation, with the neutral's Hartree–Fock orbitals and G0W0 levels, in PySCF (4 atoms): 23 s on 4 vCPUs (AMD EPYC)."]}